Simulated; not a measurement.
{"subject": "Segregation of P in place of Al to the coincidence interface of Al3Sc(111) with Ti(0001)", "series": ["Guests in place of Al at the coincidence interface of Al3Sc(111) with Ti(0001), in which the guest changes", "P in place of Al at the interfaces of Al3Sc (L12), in which the other material or the faces that meet changes"], "method": "Plane-wave PAW r²SCAN, at a cutoff of 360 eV, with no spin–orbit coupling, zero-point energy or entropy. The periodic cell has 120 sites and one guest for every 0.87 nm² of the interface, 10.0 Å from its images. Its size is fixed, and its second interface, whose atoms are held, is 14.2 Å away across the Al3Sc. The learned potential PET-MAD proposed forms at the interface from 24 starts. r²SCAN relaxed 3 of those forms, mostly the likeliest to be lowest. The perfect crystal, in a cell of 108 sites, was searched likewise. Throughout, the perfect crystal included, the guest replaces one Al atom. It may prefer another sort of site, which isn't compared here. A guest beside a vacancy wasn't tried, and a large one may lie lower there. Nor was it tried on the sites of the Ti or inside that, where it may lie lower. Relaxations ran to 0.015 eV/Å, looser than the program's default, on 4 k-points with a Gaussian smearing of 0.25 eV. Each energy is a single point on 27 k-points, at a smearing of 0.15 eV, with a search for lower electronic states, extrapolated to no smearing. In those the program solves a few k-points and interpolates to the rest, which isn't its default, and the search's trials take a coarser mesh. The other cells' meshes are about as dense. The other methods are such single points on r²SCAN's lowest structures, scaled to their own volume of Al3Sc: PBEsol (330 eV, lengths × 0.9961) and RPBE (330 eV, lengths × 1.0128). Neighbours are an element's atoms up to 1.25 times as far as its nearest. A Bader charge is left out where the program warned that the basins are ill-defined. A segregation energy is a form's energy less that of the guest's lowest form in the perfect crystal, so a negative one means that the interface binds it. Whether the guest would dissolve or precipitate isn't tested.", "known_errors": "In our tests on 6 cases at interfaces, twice the area moved the lowest segregation energy by 0.04 eV on average (8% of the mean size, and at most 0.11 eV), and the change in the work of separation by 0.07 eV on average (8% of the mean size, and at most 0.18 eV). Harder searches on other potentials found a form over 0.05 eV lower, in the bulk or at the interface, in none of 20 random cases, and on the faces in 4 of 20. None of those tests had a compound wire or SiO2. ", "lab_check": "Too few measurements could be compared to pass or fail our segregation energies at interfaces. Against the only one, a loosely measured enthalpy at Al's interface with Al₂O₃, r²SCAN bound the guest too weakly, by 57% of the measured size.", "clean_interface": {"method": "r²SCAN", "surface_cells_of_wire_and_partner": [1, 4], "angle_between_their_shortest_lattice_vectors_deg": 0.0, "wire_strain_percent": 0, "partner_principal_strains_percent": [-1.6, -1.6], "wire_thickness_A": 14.2, "partner_thickness_A": 9.5, "wire_atoms_in_a_full_layer": 12, "wire_atoms_added_at_the_interface": 0, "wires_outer_layers": [{"atoms": 12, "spacing_from_the_partners_first_layer_A": 2.37}], "pairs_across_the_interface": {"Al-Ti": {"shortest_A": 2.79, "within_3.37_A": {"pairs_per_nm2": 31.1, "mean_A": 2.86}}, "Sc-Ti": {"shortest_A": 3.02, "within_3.96_A": {"pairs_per_nm2": 10.4, "mean_A": 3.02}}}, "work_of_separation_J_m2": 3.39, "work_of_parting_one_layer_within_the_wire_J_m2": 2.6, "found_by": "learned potentials' searches over translations and the number of the wire's formula units, with the lowest forms relaxed in r²SCAN. The orientation and termination were chosen, and the interface was kept sharp."}, "doubts": ["Some of these results are doubtful; see the notes after them."], "in_the_perfect_crystal": [{"form": "in place of Al", "r²SCAN": {"site_without_the_guest": {"neighbours": "4 Sc at a mean 2.89 Å and 8 Al at a mean 2.89 Å", "Voronoi_volume_A3": 17.1}, "guest_to_neighbours_A": {"Sc": [2.77, 2.77, 2.77, 2.77], "Al": [2.94, 2.94, 2.94, 2.94, 2.95, 2.95, 2.95, 2.95]}, "guest_Voronoi_volume_A3": 16.9, "largest_move_of_the_host_A": 0.12, "guest_Bader_charge_e": -1.65}}], "at_the_interface": [{"form": "in place of Al, 1.2 Å from the plane", "such_places_per_nm2": 10.37, "r²SCAN": {"site_without_the_guest": {"neighbours": "3 Ti at a mean 2.86 Å, 6 Al at a mean 2.89 Å and 3 Sc at a mean 2.92 Å", "Voronoi_volume_A3": 17.1}, "guest_off_that_site_A": 0.38, "guest_to_neighbours_A": {"Ti": [2.57, 2.63, 2.63], "Al": [2.6, 2.61, 3.16, 3.16], "Sc": [2.78, 2.78, 3.19]}, "guest_Voronoi_volume_A3": 16.3, "largest_move_of_the_host_A": 0.24, "segregation_energy_eV": -1.0}}, {"form": "in place of Al, 3.6 Å from the plane", "such_places_per_nm2": 10.37, "r²SCAN": {"site_without_the_guest": {"neighbours": "4 Sc at a mean 2.88 Å and 8 Al at a mean 2.90 Å", "Voronoi_volume_A3": 17.1}, "guest_to_neighbours_A": {"Sc": [2.68, 2.71, 2.76, 2.76], "Al": [2.9, 2.91, 2.93, 2.94, 3.0, 3.0, 3.01, 3.02]}, "guest_Voronoi_volume_A3": 16.8, "largest_move_of_the_host_A": 0.21, "segregation_energy_eV": -0.24}}], "lowest_form": {"segregation_energy_eV": {"r²SCAN": -1.0, "PBEsol": -0.87, "RPBE": -0.87}, "agreement": "The methods agree on the sign. In r²SCAN, PBEsol and RPBE the interface binds the guest. They span 0.13 eV, or 13% of the largest."}, "cohesion": {"method": "The cell is parted between its two materials by 13 Å of vacuum, with a dipole correction, and relaxed. The change in the work of separation is the guest's energy on the faces less that in its lowest form at the interface (Rice and Wang's measure), so a positive one strengthens it and a negative one embrittles it. This is ideal brittle parting, with no plasticity, and it matters only as far as the guest gathers there. r²SCAN relaxed 3 of the potential's forms on the faces. The two materials stay joined at the cell's second interface.", "lab_check": "This sort missed its lab check, of the sign of a guest's effect on adhesion. With the guest in the lowest form that counted on either face, r²SCAN (in some cases r²SCAN+rVV10) had the right sign in 12 of 13 cases where it lowers a measured adhesion, and in 6 of 11 where it raises one (3 of 11 before we found values on oxides' faces unsound, and stopped counting them). With the guest kept on the wire's face those were 9 of 13 and 9 of 11. Most of the measurements are loose, and a bare face can be far more reactive than a real one.", "doubts": ["Some of these results are doubtful; see the notes after them."], "with_the_guest_on_the_face_of_the_wire": {"form": "in place of Al, 0.2 Å beneath the outermost plane of the face of Al3Sc", "r²SCAN": {"site_without_the_guest": {"neighbours": "6 Al at a mean 2.91 Å and 3 Sc at a mean 2.95 Å"}, "guest_off_that_site_A": 0.31, "guest_to_neighbours_A": {"Al": [2.72, 2.72, 2.77, 2.78, 3.22, 3.23], "Sc": [2.75, 2.76, 2.82]}, "largest_move_of_the_host_A": 0.16, "guest_Bader_charge_e": -1.78, "change_in_work_function_eV": -0.08, "segregation_energy_eV": -1.24}, "change_in_work_of_separation_eV_per_guest": {"r²SCAN": -0.24, "PBEsol": -0.22, "RPBE": -0.22}, "at_this_coverage": {"r²SCAN": {"J_m2": -0.04, "percent_of_the_clean_work": -1.3}}, "agreement": "The methods agree on the sign. In r²SCAN, PBEsol and RPBE it lowers the work of this parting, which isn't the easiest. They span 0.02 eV, or 8% of the largest."}, "with_the_guest_on_the_face_of_the_other_material": {"form": "1.6 Å beyond the outermost plane of the face of Ti, with one Al site left empty on the other face", "r²SCAN": {"site_without_the_guest": {"neighbours": "6 Al at a mean 2.91 Å and 3 Sc at a mean 2.95 Å"}, "guest_to_neighbours_A": {"Ti": [2.38, 2.38, 2.67, 2.68]}, "largest_move_of_the_host_A": 0.37, "change_in_work_function_eV": 0.36, "segregation_energy_eV": -1.33}, "change_in_work_of_separation_eV_per_guest": {"r²SCAN": -0.33, "PBEsol": -0.22, "RPBE": -0.41}, "at_this_coverage": {"r²SCAN": {"J_m2": -0.06, "percent_of_the_clean_work": -1.8}}, "agreement": "The methods agree on the sign. In r²SCAN, PBEsol and RPBE it lowers the work of separation of the interface. They span 0.19 eV, or 46% of the largest."}, "notes_on_the_results": {"doubts": ["In r²SCAN, PBEsol and RPBE, on the faces, the cell without the guest is magnetic, and the guest can change its moments.", "The clean Al3Sc parts more easily within itself, so this isn't where the joint would break, and its own atoms may also gain by staying on the other face."]}}, "structure": {"about": "The lowest form at the interface, relaxed in r²SCAN, in Å, from the guest outwards. The interface is normal to z.", "cell": [[8.669, 5.005, 0.0], [-8.669, 5.005, 0.0], [-2.89, 1.668, 23.633]], "atoms": "P 0.00 0.00 0.00; Ti 1.67 -0.97 1.69; Al -2.59 -0.09 -0.25; Al -1.21 2.29 -0.25; Ti -1.19 -0.96 2.14; Ti 0.24 1.51 2.14; Sc -1.06 -2.54 -0.39; Sc 1.67 2.19 -0.39; Al -1.19 -1.00 -2.75; Al 0.28 1.54 -2.75; Sc 1.68 -0.96 -2.53; Al 1.78 -2.86 -0.27; Al 3.37 -0.10 -0.27; Ti -2.62 1.51 2.15; Al -2.60 1.51 -2.67; Ti 3.20 1.50 2.12; Ti 0.30 -3.52 2.12; Al 0.31 -3.51 -2.65; Al 3.20 1.49 -2.65; Ti -1.17 3.98 1.95; Ti -4.04 -0.98 1.94; Ti 0.31 -1.80 4.30; Ti 1.72 0.63 4.30; Ti -1.18 0.69 4.47; Sc -4.05 2.34 -0.37; Ti -2.61 -3.49 2.12; Ti 1.72 4.00 2.12; Sc -4.03 -1.00 -2.69; Ti 4.63 -0.96 2.13; Al 4.65 2.31 -0.26; Sc -1.17 0.68 -5.04; Al 0.30 -1.82 -5.04; Al 1.73 0.66 -5.04; Ti -2.64 -1.82 4.36; Ti 0.25 3.20 4.36; Al 3.16 -3.51 -2.66; Al 4.62 -0.97 -2.66; Al -5.56 -0.21 -0.25; Ti 3.11 -1.79 4.28; Al -2.60 -1.83 -5.05; Al 0.29 3.18 -5.05; Ti -4.07 0.65 4.36; Ti -2.60 3.20 4.36; Al 6.07 -0.09 -0.25; Ti -5.52 1.48 2.13; Al 3.16 -1.82 -5.02; Ti 4.62 0.69 4.47; Al -4.05 0.68 -5.05; Al -1.15 -4.33 -5.05; Al 6.06 1.49 -2.64; Sc 1.73 -4.34 -5.03; Sc 4.63 0.67 -5.03; Ti 1.72 -0.99 6.68; Ti 0.26 1.49 6.82; Ti -1.16 -0.97 6.82; Ti -5.49 -1.81 4.34; Al 0.29 -0.17 -7.40; Ti -2.58 1.49 6.83; Al -6.93 -0.98 -2.64; Ti 0.30 -3.51 6.82; Ti 3.19 1.49 6.82; Al -5.49 -1.83 -5.05; Al -2.61 -0.16 -7.41; Al -1.16 2.35 -7.41; Ti -4.06 -1.00 6.71; Ti -1.17 4.01 6.71; Sc -1.16 -2.67 -7.43; Sc 1.73 2.34 -7.44; Sc 7.52 -1.01 -2.69; Al 1.73 -2.66 -7.40; Al 3.17 -0.17 -7.40; Al 6.06 -1.83 -5.05; Ti 4.60 -0.97 6.82; Ti -6.95 0.67 4.47; Al -8.34 -0.18 -0.25; Ti 7.50 0.66 4.34; Ti -5.53 1.50 6.82; Al 0.29 -5.16 -7.41; Al 4.62 2.34 -7.41; Sc 4.61 -2.66 -7.43; Al -5.49 -0.16 -7.41; Ti 0.29 -1.82 9.04; Ti 6.03 1.49 6.83; Ti 1.72 0.66 9.04; Ti -1.17 0.67 9.24; Al 6.06 -0.16 -7.41; Ti -2.62 -1.82 9.04; Ti 0.27 3.18 9.04; Ti 3.16 -1.82 9.04; Ti -6.94 -0.96 6.83; Al 0.30 1.52 -9.80; Al -1.16 -1.02 -9.80; Ti -4.06 0.66 9.04; Ti -2.60 3.18 9.04; Sc 1.73 -1.00 -9.77; Al -2.63 1.52 -9.80; Ti 4.61 0.67 9.24; Al 3.16 1.52 -9.80; Al 0.27 -3.49 -9.80; Sc -4.05 -1.00 -9.77; Al -2.59 -3.49 -9.80; Al 1.73 3.99 -9.80; Ti -5.49 -1.82 9.04; Al 3.19 -3.49 -9.80; Al 4.62 -1.02 -9.80; Al 0.32 -0.19 11.43; Ti -6.95 0.67 9.24; Al -2.66 -0.19 11.43; Al -1.17 2.40 11.43; Ti 7.50 0.66 9.04; Al 3.12 -0.19 11.43; Sc -1.17 -2.66 11.55; Sc 1.72 2.34 11.55; Sc 7.51 -1.00 -9.77; Al -4.06 -2.61 11.43; Al 0.23 4.82 11.43; Sc -4.06 2.34 11.55; Al -5.45 -0.19 11.43; Al -2.57 4.82 11.43; Al -6.95 2.40 11.43"}, "notes_on_the_results": {"doubts": ["Some forms at the interface were set aside, since their host stayed below the clean cell's energy without the guest. So that cell isn't its own lowest form.", "A form at the interface that relaxed about 0.4 eV lower isn't counted, since in it the host took a lower form of its own, whose gain isn't in that figure."]}, "run_times": ["relaxations with the learned potential PET-MAD, which propose the guest's sites, 3 runs (108 to 120 atoms): 104 to 149 s each on 16 vCPUs (AMD EPYC).", "r²SCAN relaxation, 13 runs (108 to 120 atoms): 44 to 3,097 s each on 8 vCPUs (AMD EPYC, Intel Xeon).", "r²SCAN single point, with a search for lower electronic states, in the DFT code, 5 runs (108 to 120 atoms): 219 to 1,423 s each on 8 vCPUs (AMD EPYC, Intel Xeon).", "PBEsol stresses of the perfect crystal, for its lattice, in the DFT code (4 atoms): 5 s on 16 vCPUs (AMD EPYC).", "PBEsol single point, with a search for lower electronic states, in the DFT code, 4 runs (108 to 120 atoms): 105 to 501 s each on 8 vCPUs (AMD EPYC, Intel Xeon).", "RPBE stresses of the perfect crystal, for its lattice, in the DFT code (4 atoms): 5 s on 16 vCPUs (AMD EPYC).", "RPBE single point, with a search for lower electronic states, in the DFT code, 4 runs (108 to 120 atoms): 114 to 421 s each on 8 vCPUs (AMD EPYC, Intel Xeon).", "r²SCAN single point, with a search for lower electronic states, in the DFT code (120 atoms): 1,505 s on 16 vCPUs (AMD EPYC).", "r²SCAN single point, with a search for lower electronic states, in the DFT code, 2 runs (120 atoms): 69 to 80 s each on one H100.", "PBEsol single point, with a search for lower electronic states, in the DFT code, 2 runs (120 atoms): 54 to 61 s each on one H100.", "PBEsol single point, with a search for lower electronic states, in the DFT code (120 atoms): 39 s on one H200.", "RPBE single point, with a search for lower electronic states, in the DFT code, 2 runs (120 atoms): 43 s each on one H100.", "RPBE single point, with a search for lower electronic states, in the DFT code (120 atoms): 40 s on one H200."]}